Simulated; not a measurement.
{"formula": "Sr3Au3Ga8", "space_group": "C2/m", "property": "orbital make-up of the electronic states", "method": {"name": "r²SCAN, with Löwdin's projections of the states", "program": "our DFT code", "known_error": "In our tests on 61 crystals, our DFT code and VASP agreed within 0.05 eV on a centre and 1 point on a share nine times in ten, but another choice of orbitals often changes a share by 10 to 60% of itself, and typically moves a centre by 0.1 eV, or by 0.3 for an early metal's d and 0.7 for a metal's p."}, "notes": ["Our DFT code projects the states on free atoms' orbitals, made orthogonal by Löwdin's method, and our own script averages over energy, so counts and shares are approximate.", "A shell's centre is the mean energy of the middle 80% of its filled states, over all its element's atoms, and its marks are the means around their 10% and 90% points. Its count includes its share of the bonds, so a formally empty shell has one too.", "Energies are from the Fermi level, and states are counted down to −12 eV, or −17 for Ga 4s and Ga 4p. A shell may have gaps between its marks, so its centre is a mean and needn't be a level. Weight in a distant band can pull a mark far out, and the centre too.", "Densities of states are of both spins, and are converged to about 5%, except beside narrow peaks and in dips. Those at the Fermi level are averaged over about 0.1 eV, so beside a steep edge they take in its tail.", "The rest of the states lies in shells that aren't named, such as most elements' outer s, or in no orbital, as between the atoms. Most metals' empty p shells aren't projected on, so their neighbours' counts and shares take in part of that weight.", "The empty d shell of Sr is projected on for the shares, and not for the counts.", "The d shell of Sr is wide enough to take in part of the neighbours' states, so its weight at the Fermi level can be too high.", "These states are calculated without spin–orbit coupling, which would split Au 5d."], "values": {"filled_shells": {"Au 5d": {"electrons_per_atom": 9.6, "centre_eV": -5.06, "lower_mark_eV": -6.1, "upper_mark_eV": -3.9}, "Ga 4s": {"electrons_per_atom": 1.3, "centre_eV": -6.2, "lower_mark_eV": -9.3, "upper_mark_eV": -1.8}, "Ga 4p": {"electrons_per_atom": 2.3, "centre_eV": -3.11, "lower_mark_eV": -7.5, "upper_mark_eV": -0.5}}, "states_at_the_fermi_level_per_eV_per_atom": 0.31, "mean_states_per_eV_per_atom_in_ranges_from_the_fermi_level": {"−1.5 to 0 eV": 0.39, "−0.3 to 0 eV": 0.33, "0 to 0.3 eV": 0.32, "0 to 1.5 eV": 0.35}, "shares_at_the_fermi_level_percent": {"Ga 4p": 54, "Sr 4d": 22, "Ga 4s": 11, "Au 5d": 6, "the rest": 8}, "states_at_the_fermi_level_per_eV_per_atom_of_its_element": {"Sr 4d": 0.31, "Au 5d": 0.087, "Ga 4s": 0.059, "Ga 4p": 0.29}}, "structure": {"cell": {"a": 16.354, "b": 4.497, "c": 9.762, "beta": 125.86}, "sites": [["Sr", "2a", 0, 0, 0], ["Sr", "4i", 0.2987, 0, 0.2971], ["Au", "2c", 0, 0, 0.5], ["Au", "4i", 0.3475, 0, 0.9883], ["Ga", "4i", 0.1454, 0, 0.8666], ["Ga", "4i", 0.1443, 0, 0.426], ["Ga", "4i", 0.339, 0, 0.7053], ["Ga", "4i", 0.4979, 0, 0.6902]], "relaxed_in": "r²SCAN", "starting_structure": "a calculated one from the Alexandria database"}, "ground_state": {"method": "r²SCAN", "program": "our DFT code", "energy_above_hull_meV_per_atom": 94, "magnetic_order": "none"}, "notes_on_the_results": {"notes": ["Within 1.5 eV of the Fermi level the density of states, per eV and atom and averaged over about 0.1 eV, is highest (0.48) at −0.55 eV. Within 1.5 eV of the Fermi level it is lowest (0.25) at the upper end of that range."]}, "run_times": {"this_property": ["Our DFT code, r²SCAN single point with density of states, 2 runs (14 atoms, 9×9×9 k-mesh, 16×16×16 k-mesh for the density of states): 7.7 to 18 min each on 16 vCPUs.", "Of these, the runs added for the analysis of the shells (methods run: r²SCAN) used 4.7 vCPU-hours.", "Of these, the runs added for the analysis of the Fermi level (methods run: r²SCAN) used 2.1 vCPU-hours.", "A calculation may also rest on runs that weren't added for it."]}}